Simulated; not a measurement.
{"formula": "Sc3GeTe2", "space_group": "Fddd", "property": "relaxed structure and formation energy", "method": {"name": "r²SCAN", "program": "dft", "known_error": "On compounds other than oxides and halides in our tests, it missed measured formation enthalpies by 0.06 eV per atom and volumes by 1.6% on average. Its competing phases and elements may have used any of our builds. Put on one zero, their energies agreed within 0.13 meV per atom in nine of ten, but about one magnetic run in fifty ended in another state."}, "notes": ["A learned potential took the relaxation's first steps, and DFT finished it. No distortion of lower symmetry was looked for, except any that an order of spins or orbitals brings, so the crystal may be unstable against one.", "The values with spin–orbit coupling rest on a further run, with no atom moved. All the others leave it out.", "The hull is built from a list of measured and predicted phases of these elements, in the same method. Most of those were relaxed by a learned potential and then loosely by DFT, which in a few left the potential's cell as it was.", "In our tests the cohesive energies of 22 transition metals missed by 0.4 eV per atom on average, and a compound carries its elements' errors in proportion.", "The states at the Fermi level are averaged over about 0.1 eV.", "A label such as Sc1 counts that element's sites, in the structure's order.", "The formation energy is relative to hcp Sc (ferromagnetic in r²SCAN, unlike the real metal; the moments lower that metal by about 40 meV per Sc atom), diamond Ge and trigonal Te.", "Our list of phases has no other structure of this formula, so none was compared."], "structure": {"origin_choice": 2, "cell": {"a": 8.202, "b": 11.561, "c": 24.369}, "sites": [["Sc", "16e", 0.3449, 0.125, 0.125], ["Sc", "32h", 0.1099, 0.3605, 0.2138], ["Ge", "16g", 0.125, 0.125, 0.0415], ["Te", "16g", 0.125, 0.125, 0.3783], ["Te", "16g", 0.125, 0.125, 0.5442]], "relaxed_in": "r²SCAN", "before_relaxation": {"source": "a calculated one from the Alexandria database", "space_group": "Fddd", "origin_choice": 2, "cell": {"a": 8.206, "b": 11.567, "c": 24.422}, "sites": [["Sc", "16e", 0.3455, 0.125, 0.125], ["Sc", "32h", 0.1101, 0.3611, 0.2137], ["Ge", "16g", 0.125, 0.125, 0.0415], ["Te", "16g", 0.125, 0.125, 0.3784], ["Te", "16g", 0.125, 0.125, 0.5444]]}}, "values": {"formation_energy_eV_per_atom": -1.263, "energy_above_hull_meV_per_atom": 0, "cohesive_energy_eV_per_atom": 4.68, "band_gap_eV": 0.0, "states_at_fermi_level_per_eV_per_atom": 0.43, "unenhanced_sommerfeld_coefficient_mJ_per_K2_per_mol_of_atoms": 1.01, "density_g_per_cm3": 5.32, "volume_Å3_per_atom": 24.07, "magnetic_order": "none", "formation_energy_with_spin_orbit_eV_per_atom": -1.257, "band_gap_with_spin_orbit_eV": 0.0, "states_at_fermi_level_with_spin_orbit_per_eV_per_atom": 0.43, "dimensions_of_bonding": 3, "is_polar": false, "nearest_neighbours_Å": {"Sc–Ge": 2.71, "Sc–Te": 2.9}, "neighbours": {"Sc1": "2 Ge at 2.72 Å, 4 Te (2 at 2.90 and 2 at 3.02 Å) and 1 Sc at 3.61 Å", "Sc2": "2 Ge at 2.71 and 2.73 Å, 4 Te at 2.93 to 3.07 Å and 1 Sc at 3.59 Å", "Ge": "6 Sc (2 at 2.71, 2 at 2.72 and 2 at 2.73 Å) [octahedron, angles 83 to 94°]", "Te1": "6 Sc (2 at 2.90, 2 at 2.96 and 2 at 3.02 Å) [TeSc₆ octahedron, angles 82 to 98°]", "Te2": "6 Sc (2 at 2.93, 2 at 3.02 and 2 at 3.07 Å) [TeSc₆ octahedron, angles 83 to 99°]"}, "lowest_mixture_of_other_formulas": [{"formula": "Sc2GeTe", "space_group": "P6_3/mmc", "share_of_atoms": 0.444, "formation_energy_eV_per_atom": -1.204, "structure_is_by_analogy": true}, {"formula": "Sc5Te6", "space_group": "P-3m1", "share_of_atoms": 0.407, "formation_energy_eV_per_atom": -1.433, "structure_is_by_analogy": true}, {"formula": "Sc5Ge3", "space_group": "P6_3/mcm", "share_of_atoms": 0.148, "formation_energy_eV_per_atom": -0.919, "structure_is_from": "the Materials Project"}], "energy_above_that_mixture_meV_per_atom": -8}, "notes_on_the_results": {"notes": ["Through its 4 Te, each Sc shares edges with 5 Sc, and corners with 10 Sc (Sc–Te–Sc 82 to 177°). That count leaves out Ge.", "The relaxed crystal is itself among the listed phases, one from Alexandria.", "No lower state came from starting with parallel spins."]}, "run_times": {"relaxation_and_ground_state": ["The learned potential PET-MAD, first guess at the structure, which DFT may not use (24 atoms): 11 s on 4 vCPUs (Intel Xeon).", "r²SCAN single point, 5 runs (24 atoms): from 24 s (75 k-points, light settings) to 81 s (144 k-points) on 4 vCPUs, summing to 4.2 min.", "r²SCAN relaxation, 2 runs (24 atoms): 71 s (144 k-points, 3 steps) and 86 s (96 k-points, 4 steps) on 4 vCPUs.", "r²SCAN single point with band energies (24 atoms, 96 k-points, bands at 77 k-points): 86 s on 4 vCPUs (Intel Xeon 6975P-C).", "r²SCAN single point with density of states (24 atoms, 32 k-points, 256-point k-mesh for the density of states): 42 s on 4 vCPUs (AMD EPYC).", "r²SCAN+SOC single point with density of states (24 atoms, 32 k-points, 256-point k-mesh for the density of states): 5 s on one H100 GPU.", "Together these used 37 vCPU-minutes and 5 s of an H100."]}}